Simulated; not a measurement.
{"formula": "ZrHSeI", "space_group": "R3m", "property": "band gap", "method": {"name": "HSE06, without phonons or spin–orbit coupling, but for the values that name the coupling", "program": "dft", "known_error": "In our tests on 150 semiconductors to which it gave 1 to 4 eV, HSE06 missed the measured gap by 0.3 eV on average, and was up to about 1 eV too narrow in ionic ones."}, "notes": ["HSE06's band edges were sought on its k-mesh, at points where the ground state's bands lie at or near their edges, and where its own levels pointed to a narrower gap. So a place that symmetry doesn't fix is usually taken from those bands, and is only rough.", "The change that spin–orbit coupling makes to the gap is from HSE06 made self-consistent with it.", "In our tests on 16 gaps under 4 eV, HSE06 with the coupling was 0.2 eV narrower than measured on average, and it can be 1 eV narrower in an ionic crystal.", "Coordinates of k are in the reciprocal axes of the conventional cell."], "values": {"band_gap_eV": 2.25, "gap_type": "indirect", "valence_top_at": "near k = (0.02, 0.07, 1.5)", "conduction_bottom_at": "near k = (0.16, 0.16, 0)", "least_direct_gap_eV": 2.63, "least_direct_gap_at": "near k = (0.1, 0.1, 0)", "band_gap_with_spin_orbit_eV": 2.15, "least_direct_gap_with_spin_orbit_eV": 2.48}, "structure": {"cell": {"a": 3.689, "c": 21.214}, "sites": [["Zr", "3a", 0, 0, 0], ["H", "3a", 0, 0, 0.3394], ["Se", "3a", 0, 0, 0.5874], ["I", "3a", 0, 0, 0.7667]], "relaxed_in": "r²SCAN+rVV10", "starting_structure": "a calculated one from the Alexandria database"}, "ground_state": {"method": "r²SCAN+rVV10", "program": "dft", "energy_above_hull_meV_per_atom": 0, "band_gap_eV": 1.81, "band_gap_with_spin_orbit_eV": 1.73, "magnetic_order": "none"}, "run_times": {"this_property": ["HSE06 single point with band energies, 2 runs (4 atoms): 7 s (49 k-points, bands at 3 k-points) and 9 s (108 k-points, bands at 5 k-points) on 16 vCPUs (AMD EPYC).", "HSE06+SOC single point with band energies (4 atoms, 49 k-points, bands at 3 k-points): 34 s on 16 vCPUs (AMD EPYC).", "Together these used 13 vCPU-minutes."]}}